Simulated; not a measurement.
{"formula": "La8FePd2", "space_group": "C2/m", "property": "a calculation that gave no result", "of": {"calculation": "a calculation of field gradients", "settings": {"element": "La", "spin_orbit": false}}, "method": {"name": "a calculation of field gradients, for the crystal as relaxed in r²SCAN", "program": "dft"}, "notes": ["The remaining notes are on the crystal's structure and ground state.", "r²SCAN puts the magnetic metals Cr, Fe and Co too low in energy beside many of their compounds, so one that has been made can seem unstable, most of all where that element is among its competing phases.", "r²SCAN can give a metal moments that are too large, or that the real one lacks, and can choose the wrong order."], "structure": {"cell": {"a": 13.152, "b": 7.307, "c": 7.52, "beta": 93.69}, "sites": [["La", "4i", 0.2117, 0, 0.9064], ["La", "4i", 0.3004, 0, 0.4104], ["La", "8j", 0.035, 0.252, 0.2406], ["Fe", "2a", 0, 0, 0], ["Pd", "4i", 0.1099, 0, 0.5555]], "relaxed_in": "r²SCAN", "starting_structure": "a calculated one from the Alexandria database"}, "ground_state": {"method": "r²SCAN", "program": "dft", "energy_above_hull_meV_per_atom": 137, "magnetic_order": "antiferromagnetic"}, "notes_on_the_results": {"notes": ["The electrons settled in another state when they were calculated again."]}, "run_times": {"this_calculation": ["r²SCAN single point with electric field gradients (22 atoms, 280 k-points, spin-polarised): 4.1 min on 32 vCPUs (AMD EPYC).", "r²SCAN single point with electric field gradients, 2 runs (22 atoms, 128 k-points, spin-polarised): 10 to 12 min each on 16 vCPUs (Intel Xeon).", "Together these used 8.3 vCPU-hours."]}}